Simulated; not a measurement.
{"property": "capture of carriers at a defect's level", "host": "silicon", "formula": "Si", "space_group": "Fd-3m", "defect": "a vacancy of Si next to a vacancy of Si", "symbol": "v_Si–v_Si", "level": "(-1/-2)", "series": ["Capture at the levels of v_Si–v_Si in silicon", "Capture at the (-1/-2) level of v_Si in silicon, alone and with a neighbouring defect"], "method": "Every value is calculated by DFT, and not measured, in our plane-wave PAW DFT code. Each is under its method's name: the screened hybrid HSE06; DD-r²SCAN, which is r²SCAN with a share of 1/ε∞ = 0.089 of unscreened exact exchange; the middle-range hybrid HISS; or plain r²SCAN, whose gap is too narrow. The cell has 216 sites, on r²SCAN's lattice, with a shifted 2×2×2 k-mesh and smooth cutoffs centred on 300 eV (HSE06, DD-r²SCAN, HISS and r²SCAN). Each charge's start came from a search of many sites, shapes and spins in r²SCAN and HSE06, on an earlier build. HSE06 relaxed those starts. To find two states that a downhill path joins, one charge's structure is then given the other charge and relaxed. Each method relaxed both states at those spins, and followed each along the line through the minima, with closed shells kept unpolarised. Lower electronic states were searched for at both minima's structures, and not at the other points. The points take a looser SCF tolerance than the default, which moved a test's energy by under 0.2 meV. Where the carrier leaves its orbital on the defect, the difference of the two curves is extended as a straight line. Levels have Kumagai and Oba's correction (Phys. Rev. B 89, 195205), and count from that method's own band edges. Cross-sections follow Alkauskas, Yan and Van de Walle (Phys. Rev. B 90, 075202), on each method's anharmonic curves. All take HSE06's electron–phonon coupling with the bands within 26 meV of the edge, uncorrected for the cell's charge, and a point charge's Sommerfeld factor at HSE06's harmonic mean mass. That analysis is by our own code. There is no spin–orbit coupling, dispersion term, vibrational entropy or narrowing of the gap by vibrations.", "lab_check": {"result": "This kind missed most of the marks that were set before it was compared with measurements. Only its levels passed. The figures are HSE06's, mostly for Si, Ge and GaN, and no gate oxide or silicon nitride was checked.", "levels": "Passed in HSE06 and DD-r²SCAN, and missed in the other two. 55 of 57 were found, and missed by 0.13 eV on average (10% of the gap), and by up to 0.67. DD-r²SCAN's missed by 0.13, HISS's by 0.18 and r²SCAN's by 0.28. Differences within a host missed by 0.14 eV, which is 90% of their mean size, though those over 0.2 eV had the right sign in 93% of pairs. The only three in oxides (Ga₂O₃ and ZnO) were all about 0.4 eV too shallow (34 to 71% of their depth). HSE06's gaps of GaN and AlN are 8% too narrow, and the other hybrids' 5 to 16% too wide. Oxides' gaps may be further off.", "relaxation_energies": "Missed. 20 were too large by 0.17 eV on average (53% of the measured mean), as an offset and not a factor, and the other hybrids' were larger still. In GaN about 0.07 eV of that comes from how the measured ones are defined. Changes within a host were good to 28%, and those over 0.1 eV had the right sign in 96% of pairs. Ten phonon energies were 37% too low, largely as they leave out the ions beyond the cell.", "light": "Missed. All 16 energies were too low, by 0.45 eV on average (17%; DD-r²SCAN's missed by 12% and HISS's by 11%) and by up to 1.3 in ZnO, though changes over 0.2 eV within a host all had the right sign. Ten widths in GaN were within 11% on average, but their order was unreliable.", "cross_sections": "Missed badly. 30 of 44 got a value. The 16 that release under three times their relaxation energy were off by a median factor of 10, and by up to 10⁵. The other 14 were off by a median factor of about 6,000, and by up to 10¹⁰ or more, nearly all too low, as were all 7 at attractive centres.", "barriers": "Missed. The cross-sections' own had a value for only 11, which missed by 0.02 eV on average, or as much as their size. Of the 16 classical barriers on the curves, 8 were under 0.1 eV, and the rest were 0.12 to 2.3 eV. So a high barrier or a small cross-section here doesn't show that the real capture is slow."}, "known_error": "A random sample, of 69 levels of 25 defects, was repeated in HSE06 in a cell about twice as large, at one k-point. In gaps over 2 eV the levels moved by 0.3% of the gap on average, the relaxation energies by 1.5% of their mean and the barriers by 5% of theirs. In narrower gaps those were 1.3%, 7% and 27%, the last mostly in a few cases. Cross-sections typically moved under twofold, but at worst by over 10⁵ (in Ge). By the later, fuller set of those repeats, about one in nine distances between the minima, and one in seven Huang–Rhys factors, moved by 10% or more. Searching 26 crossings in all coordinates changed their barriers by about 20% of their mean, and lowered 5 by over 0.1 eV. In a small cell, VASP's HSE06 repeated 172 sums of the two relaxation energies to 0.3% of their mean in the wider gaps, and to 0.5% in the narrower. In one more it ended in another electronic state, and was 55% higher. A barrier that rests on an extended curve is rough. Searching 61 defects again, with three times the random moves, found a lower state at 7 of their 183 stable charges (4%).", "definitions": "Q is the mass-weighted distance along the straight line from the higher charge's minimum (x = 0) to the lower's (x = 1). A charge's relaxation energy is its energy at the other's structure above its own minimum. Its phonon energy is from the cell's curvature along Q about that minimum, and its Huang–Rhys factor counts the phonons in its relaxation. A barrier on the curves is the least classical energy at which the two states meet, with the carrier at its band's edge. Tunnelling or a crossing off the line can make a real activation energy far lower, and a repulsive centre's field adds to it. Marcus's is (released − λ)²/4λ, for the mean relaxation energy λ, where the two are within twofold. A capture is inverted if it releases more than the final charge's relaxation energy. Light's energies are vertical ones, between the level and that band's edge. They're given where they lie in the gap and both charges keep the carrier on the defect, and don't show that it glows. A width is at half height, for a Gaussian. It takes one vibration along the line for all those in the cell, and so is narrower than they would give wherever soft and stiff ones both take part. A cross-section is for direct capture by many phonons alone, into one final structure, and is the coefficient over √(3kT/m), with the density-of-states mass. It leaves out capture through excited or hydrogen-like states, other vibrations, Auger capture and light, so a real one can be far larger. The carrier is taken to be in its band, though many oxides trap holes by themselves. A host's atom between the sites, with an empty site beside it, has sometimes just swung aside by about 1 Å, with its bonds whole. A small v is a vacancy.", "notes_with_values_in_HSE06_unless_they_name_another_method": ["Some of these results are doubtful; see the notes after them."], "band_gap_eV": {"HSE06": 1.14, "DD-r²SCAN": 1.15, "HISS": 1.42, "r²SCAN": 0.77}, "level_above_valence_band_eV": {"HSE06": 0.96, "DD-r²SCAN": 0.9, "HISS": 1.16, "r²SCAN": 0.7}, "distance_between_the_minima_u½Å": {"HSE06": 3.29, "DD-r²SCAN": 3.04, "HISS": 3.5, "r²SCAN": 2.59}, "longest_move_of_an_atom_Å": {"HSE06": 0.25, "DD-r²SCAN": 0.25, "HISS": 0.27, "r²SCAN": 0.21}, "states": [{"charge": -1, "net_spin_μB": 1, "structure_in_HSE06": "A 4-fold site of Si is empty. A 4-fold site of Si is empty. The two empty sites are 2.36 Å apart.", "relaxation_energy_eV": {"HSE06": 0.17, "DD-r²SCAN": 0.15, "HISS": 0.17, "r²SCAN": 0.11}, "phonon_energy_meV": {"HSE06": 13, "DD-r²SCAN": 12, "HISS": 13, "r²SCAN": 11}, "Huang_Rhys_factor": {"HSE06": 13.0, "DD-r²SCAN": 12.0, "HISS": 13.0, "r²SCAN": 9.2}}, {"charge": -2, "net_spin_μB": 0, "structure_in_HSE06": "A 4-fold site of Si is empty. A 4-fold site of Si is empty. The two empty sites are 2.36 Å apart.", "relaxation_energy_eV": {"HSE06": 0.2, "DD-r²SCAN": 0.18, "HISS": 0.25, "r²SCAN": 0.13}, "phonon_energy_meV": {"HSE06": 14, "DD-r²SCAN": 14, "HISS": 15, "r²SCAN": 14}, "Huang_Rhys_factor": {"HSE06": 15.0, "DD-r²SCAN": 13.0, "HISS": 17.0, "r²SCAN": 9.6}}], "electron_capture": {"reaction": "v_Si–v_Si(-1) + e⁻ → v_Si–v_Si(-2)", "centre": "repulsive", "energy_released_eV": {"HSE06": 0.18, "DD-r²SCAN": 0.25, "HISS": 0.26, "r²SCAN": 0.07}, "barrier_rests_on_an_extended_curve_in": "DD-r²SCAN", "barrier_on_the_curves_eV": {"HSE06": 0.0, "DD-r²SCAN": 0.01, "HISS": 0.0, "r²SCAN": 0.01}, "Marcus's_barrier_eV": {"HSE06": 0.0, "DD-r²SCAN": 0.01, "HISS": 0.0, "r²SCAN": 0.0}, "emitted_light_eV": {"DD-r²SCAN": 0.07}, "absorbed_light_that_frees_the_carrier_eV": {"HSE06": 0.35, "DD-r²SCAN": 0.4, "HISS": 0.43, "r²SCAN": 0.18}, "no_cross_section": "No usable electron–phonon coupling was obtained."}, "hole_capture": {"reaction": "v_Si–v_Si(-2) + h⁺ → v_Si–v_Si(-1)", "centre": "attractive", "energy_released_eV": {"HSE06": 0.96, "DD-r²SCAN": 0.9, "HISS": 1.16, "r²SCAN": 0.7}, "barrier_rests_on_an_extended_curve_in": "HSE06, DD-r²SCAN, HISS and r²SCAN", "barrier_on_the_curves_eV": {"HSE06": "1.3 to over 2.5, by where the extension begins", "DD-r²SCAN": 1.84, "HISS": 1.66, "r²SCAN": "over 0.6"}, "Marcus's_barrier_eV": {"HSE06": 0.8, "DD-r²SCAN": 0.82, "HISS": 1.04, "r²SCAN": 0.72}, "emitted_light_eV": {"HSE06": 0.79, "DD-r²SCAN": 0.75, "HISS": 0.98, "r²SCAN": 0.6}, "its_width_at_0_K_eV": {"DD-r²SCAN": 0.09, "r²SCAN": 0.08}, "absorbed_light_that_frees_the_carrier_eV": {"DD-r²SCAN": 1.08, "HISS": 1.41}, "doubts_on_the_cross_section": "An attractive centre often captures much faster through its hydrogen-like states.", "direct_multiphonon_cross_section_at_300_K_cm²": {"DD-r²SCAN": "under 1e-24", "HISS": "under 1e-24"}, "in_HSE06": {"coupling_eV_per_u½Å": 0.003, "coupling_taken_at": "v_Si–v_Si(-1)", "Sommerfeld_factor_at_300_K": 14.0}}, "agreement_between_methods": {"the_level_lies": {"in the gap's upper half": "HSE06, DD-r²SCAN, HISS and r²SCAN"}, "the_lower_barrier_on_the_curves_is": {"the electron's": "DD-r²SCAN and HISS"}, "the_electron's_capture_is": {"not inverted": "HSE06 and r²SCAN", "inverted": "DD-r²SCAN and HISS"}, "the_hole's_capture_is": {"inverted": "HSE06, DD-r²SCAN, HISS and r²SCAN"}, "range_of_λ_among_the_hybrids_as_percent_of_its_mean": 26}, "atoms_in_HSE06": {"orbital_that_takes_the_carrier": "By Löwdin's projections at x = 0.5 and one k-point, which can make like atoms differ, it has 24% on Si1 (mostly p) and 24% on Si2 (mostly p), and 10% on the half of the atoms that is furthest from the defect.", "bonds_and_near_distances_that_change_most_Å_from_-1_to_-2": ["Si2–Si1 2.986 → 3.426", "Si2–Si6 3.635 → 3.425", "Si6–Si1 3.635 → 3.428", "Si7–Si1 2.474 → 2.377", "Si2–Si8 2.474 → 2.378", "Si11–Si7 2.431 → 2.376", "Si12–Si8 2.431 → 2.376", "Si6–Si10 2.344 → 2.377", "Si6–Si9 2.344 → 2.377"], "shortest_distances_between_a_vacancy's_neighbours_Å": ["Si–Si 2.99 → 3.43 (3.85 in the perfect crystal)", "Si–Si 3.36 → 3.43 (3.85 in the perfect crystal)", "Si–Si 3.47 → 3.43 (3.85 in the perfect crystal)", "Si–Si 3.47 → 3.43 (3.85 in the perfect crystal)", "Si–Si 3.64 → 3.42 (3.85 in the perfect crystal)", "Si–Si 3.63 → 3.43 (3.85 in the perfect crystal)"], "columns": "atom | place at x = 0, in Å from the defect's middle | move to x = 1, in Å | moments at x = 0 and 1, in μB", "nearest_atoms": ["Si1 | 2.02 1.74 0.37 | -0.10 0.17 0.14 | -0.01 -0.30", "Si2 | 2.02 -0.37 -1.74 | -0.10 -0.14 -0.17 | -0.01 -0.30", "Si3 | -1.95 0.47 1.90 | 0.04 0.03 0.02 | 0.30 0.30", "Si4 | -1.95 -1.90 -0.47 | 0.04 -0.02 -0.03 | 0.30 0.30", "Si5 | 0.53 -1.95 1.95 | -0.02 0.04 -0.04 | 0.34 0.30", "Si6 | -0.67 2.05 -2.05 | 0.17 -0.14 0.14 | -0.42 -0.30", "Si7 | 0.69 3.20 1.86 | 0.00 0.12 0.12 | 0.01 -0.04", "Si8 | 0.69 -1.86 -3.20 | 0.00 -0.12 -0.12 | 0.01 -0.04", "Si9 | -2.05 0.69 -3.37 | 0.07 0.01 0.04 | -0.04 -0.04", "Si10 | -2.05 3.37 -0.69 | 0.07 -0.04 -0.01 | -0.04 -0.04", "Si11 | 2.01 4.65 3.30 | 0.01 0.07 0.07 | 0.00 -0.03", "Si12 | 2.01 -3.30 -4.65 | 0.01 -0.07 -0.07 | 0.00 -0.03"]}, "curves_in_HSE06": {"columns": "x | Q in u½Å | the cell's energy in eV above its own minimum, of v_Si–v_Si(-1) | of v_Si–v_Si(-2). Brackets mark a point that the curve leaves out, as one charge's electrons are changing their state there or before it, and a dash one that wasn't obtained.", "points": ["-2.19 | -7.22 | 2.706 | –", "-1.82 | -5.99 | 1.490 | –", "-1.38 | -4.55 | 0.685 | –", "-0.86 | -2.83 | 0.208 | (0.652)", "0.00 | 0.00 | 0.000 | 0.202", "0.25 | 0.82 | 0.013 | 0.118", "0.50 | 1.65 | 0.047 | 0.055", "0.75 | 2.47 | 0.101 | 0.014", "1.00 | 3.29 | (0.167) | 0.000", "1.79 | 5.89 | (0.231) | 0.177", "2.41 | 7.95 | – | 0.630", "3.04 | 10.03 | – | 1.419", "3.69 | 12.15 | – | 2.615"]}, "host_crystal": {"primitive_cell_Å": ["0.0000 2.7221 -2.7221", "-2.7221 -2.7221 0.0000", "0.0000 2.7221 2.7221"], "supercell_matrix": [[-3, -6, -3], [-3, 0, 3], [-3, 0, -3]], "nearest_image_Å": 16.3, "means_over_directions_in_HSE06": {"optical_permittivity": 11.22, "static_permittivity": 11.2}, "masses_of_one_band_and_valley_in_HSE06": {"electron": {"density_of_states": 0.32, "harmonic_mean": 0.26}, "hole": {"density_of_states": 0.57, "harmonic_mean": 0.22}}}, "notes_on_the_results": {"notes_with_values_in_HSE06_unless_they_name_another_method": ["In the search for starts v_Si–v_Si(-1) had another spin within 0.1 eV, so its spin is undecided.", "v_Si–v_Si(-1) has opposed moments, and may be a broken-symmetry stand-in for its true spin state.", "In HSE06 the range of the hole's barrier includes an extension from a point at which two orbitals seem to mix, which tends to be too high.", "In HSE06 and HISS the carrier changes its orbital on the defect between the minima. The curves keep to one orbital, so barriers beyond that change are less sure."]}, "run_times": ["HSE06 relaxation and search for lower electronic states in our DFT code, 3 runs (214 atoms): 32 to 47 s each on one H200.", "HSE06 in our DFT code: both charges' relaxations, the points of both curves, and the searches for lower electronic states (214 atoms): 306 s on one H200.", "HSE06 relaxation of the perfect supercell, and band edges in the primitive cell, in our DFT code (216 atoms): 23 s on one H200.", "HSE06 electron–phonon couplings with the band edges in our DFT code (214 atoms): 252 s on one H200.", "DD-r²SCAN in our DFT code: both charges' relaxations, the points of both curves, and the searches for lower electronic states (214 atoms): 455 s on one H200.", "DD-r²SCAN relaxation of the perfect supercell, and band edges in the primitive cell, in our DFT code (216 atoms): 19 s on one H200.", "HISS in our DFT code: both charges' relaxations, the points of both curves, and the searches for lower electronic states (214 atoms): 336 s on one H200.", "HISS relaxation of the perfect supercell, and band edges in the primitive cell, in our DFT code (216 atoms): 29 s on one H100.", "r²SCAN in our DFT code: both charges' relaxations, the points of both curves, and the searches for lower electronic states (214 atoms): 1,374 s on 32 vCPUs (AMD EPYC).", "r²SCAN relaxation of the perfect supercell, and band edges in the primitive cell, in our DFT code (216 atoms): 36 s on 32 vCPUs (AMD EPYC)."]}